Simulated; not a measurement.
{"formula": "Bi(TeO3)F", "space_group": "P2_1/m", "property": "band gap", "method": {"name": "HSE06, without phonons or spin–orbit coupling, but for the values that name the coupling", "program": "dft", "known_error": "In our tests on 56 compounds of Tl, Pb or Bi, HSE06 without spin–orbit coupling missed the measured gap by 0.5 eV on average, and was usually too wide."}, "notes": ["HSE06's band edges were sought on its k-mesh, at points where the ground state's bands lie at or near their edges, and where its own levels pointed to a narrower gap. So a place that symmetry doesn't fix is usually taken from those bands, and is only rough.", "The change that spin–orbit coupling makes to the gap is from HSE06 made self-consistent with it.", "In our tests on 16 gaps under 4 eV, HSE06 with the coupling was 0.2 eV narrower than measured on average, and it can be 1 eV narrower in an ionic crystal.", "Coordinates of k are in the reciprocal axes of the conventional cell."], "values": {"band_gap_eV": 4.43, "gap_type": "indirect", "valence_top_at": "near k = (0.48, 0.47, 0.47)", "conduction_bottom_at": "zone-boundary point k = (0.5, 0, 0.5)", "least_direct_gap_eV": 4.59, "least_direct_gap_at": "zone-boundary point k = (0.5, 0, 0.5)", "band_gap_with_spin_orbit_eV": 4.03, "least_direct_gap_with_spin_orbit_eV": 4.15}, "structure": {"cell": {"a": 4.567, "b": 7.241, "c": 6.779, "beta": 87.87}, "sites": [["Bi", "2e", 0.1035, 0.25, 0.1387], ["Te", "2e", 0.7941, 0.25, 0.6446], ["O", "2e", 0.114, 0.25, 0.4638], ["O", "4f", 0.0766, 0.5668, 0.1848], ["F", "2e", 0.6337, 0.25, 0.1998]], "relaxed_in": "r²SCAN", "starting_structure": "a calculated one, made by putting other elements into a structure from the Materials Project or the Crystallography Open Database and relaxing it with the learned potential PET-OMat"}, "ground_state": {"method": "r²SCAN", "program": "dft", "energy_above_hull_meV_per_atom": 35, "band_gap_eV": 3.59, "band_gap_with_spin_orbit_eV": 3.3, "magnetic_order": "none"}, "notes_on_the_results": {"notes": ["The remaining notes are on the crystal's structure and ground state.", "The crystal lies 35 meV per atom above another structure of this formula, one built by analogy with a form of BiSeO₃F, in space group Pca2_1."]}, "run_times": {"this_property": ["HSE06 single point with band energies, 2 runs (12 atoms): 7 s (16 k-points, bands at 3 k-points) and 11 s (24 k-points, bands at 6 k-points) on 16 vCPUs (AMD EPYC).", "HSE06+SOC single point with band energies (12 atoms, 16 k-points, bands at 3 k-points): 64 s on 16 vCPUs (AMD EPYC).", "Together these used 22 vCPU-minutes."]}}